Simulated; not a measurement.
{"formula": "BaSrGa3", "space_group": "Cmcm", "property": "optical response and colour of a metal", "method": {"name": "r²SCAN", "program": "dft", "known_error": "In our tests on 21 metals, its reflectance near 633 nm missed the measured one by 4 percentage points in the median, but by 19 to 28 in copper, TiN and AuAl₂, and in an earlier test by 38 in VN."}, "notes": ["The spectrum is that of independent particles, without local fields or spin–orbit coupling. The free electrons' damping isn't calculated, but taken as 0.1 eV. The transitions between bands are smeared by 0.1 eV, and their lifetimes, which would smooth peaks and dips, are left out.", "A reflectance is a flat surface's at normal incidence, and the colour is that of its mirror reflection in daylight. They and ε are means over polarisations. The film is free-standing and has that mean ε, and the sunlight is AM1.5G. The sphere is far smaller than the wavelength, and a value for a range is a mean over photon energy.", "The lowest plasmon is taken as the first energy at which ε₁ rises through zero with an ε₂ under 2, or under 5 if that zero is sharp. The strongest peak of energy loss can lie far higher. Over 8 eV ε₁ often grazes zero, so the plasmon can be many eV wide, and another zero could have counted. Its energy hasn't been tested against measurement."], "values": {"unscreened_plasma_energy_of_free_electrons_eV": 2.2, "least_unscreened_plasma_energy_over_polarisations_eV": 0.83, "polarisation_of_plasmon_and_onset": "along c", "lowest_plasmon_eV": 10.52, "interband_onset_eV": null, "reflectance_percent": {"450 nm": 41, "550 nm": 45, "633 nm": 53, "650 nm": 53}, "permittivity_at_633_nm": {"ε1": -1.4, "ε2": 15}, "interband_ε2": {"0.5 eV": 38, "0.75 eV": 24, "1 eV": 20, "1.25 eV": 22, "1.5 eV": 20, "2 eV": 15, "3 eV": 9.8, "5 eV": 5.2}, "plasmonic_quality_−ε1/ε2_at_633_nm": 0.09, "colour_CIELAB": {"L*": 74, "a*": 6, "b*": 6, "C*": 9}, "sunlight_absorbed_by_an_opaque_piece_percent": 52, "daylight_through_a_10_nm_film_percent": 38, "width_of_hyperbolic_range_eV": 0.0, "absorption_of_a_small_sphere_in_water_um2_per_um3": {"400 to 700 nm": 19, "700 to 1350 nm": 5.4}, "mean_interband_ε2_from_800_to_2500_nm": 24}, "structure": {"cell": {"a": 4.846, "b": 28.187, "c": 4.362}, "sites": [["Ba", "4c", 0, 0.1975, 0.25], ["Sr", "4c", 0, 0.9346, 0.25], ["Ga", "4c", 0, 0.3432, 0.25], ["Ga", "4c", 0, 0.5219, 0.25], ["Ga", "4c", 0, 0.6103, 0.25]], "relaxed_in": "r²SCAN", "starting_structure": "a calculated one from the Alexandria database"}, "ground_state": {"method": "r²SCAN", "program": "dft", "energy_above_hull_meV_per_atom": 20, "magnetic_order": "none"}, "notes_on_the_results": {"notes": ["The free electrons' plasma energy is 2.20 eV (2.1 along a, 0.8 along b and 3.1 along c). The plasmon is given for light polarised along c, where the crystal conducts best. That polarisation's ε₁ first rises through zero at 0.83 eV, but with an ε₂ of 24 that is too damped to count as a plasmon. The lowest zero that is sharp, or has little loss, is the plasmon at 10.52 eV.", "For light polarised along c, the ε₂ of the transitions between bands is already over 1 at 0.3 eV, the lowest energy that is looked at, so no onset is given. A clear window, in which it stays under 1 just above the plasmon, is looked for only where the plasmon lies under 5 eV.", "At 633 nm, by axis, ε is 8.5 + 13i along a, −7.0 + 19i along b and −5.6 + 14i along c. Depending on the polarisation, it reflects 41% along a, 61% along b and 57% along c, a contrast of 20 points.", "The absorption of a small sphere of it in water has no strong, clear peak between 0.5 and 5 eV, but rises to 106 μm² per μm³ by 5 eV. The sphere's plasmon needs ε₁ near −3.5 and a small ε₂.", "From 1.21 eV to 5.26 eV, ε₁ is negative for one polarisation and positive for another, and that is the widest of several such stretches. But to count as hyperbolic it has to be larger in size than ε₂ in both, and no such range is 0.05 eV wide. Within that stretch it comes nearest at 3.64 eV, where ε is 4.4 + 6.9i along a, −2.4 + 11i along b and −3.7 + 8.7i along c."]}, "run_times": {"this_property": ["r²SCAN single point with independent-particle optics (10 atoms, 200 k-points, 101 empty bands): 41 min on 4 vCPUs (AMD EPYC)."]}}